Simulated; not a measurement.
{"formula": "C4H8Br2O2Zn", "space_group": "P2_1/c", "property": "band gap under pressure", "method": {"name": "r²SCAN+rVV10, from cells of slightly less and more volume with the shape and atoms relaxed, at 0 K", "program": "dft", "known_error": "In our tests of r²SCAN on nine mostly stiff crystals without moments, the gap's dE/d ln V was on average 1.0 eV from the measured one and its dE/dP 7 meV per GPa, though a soft crystal's error per GPa can be many times that."}, "notes": ["Its molecules, chains or layers are only weakly bound to one another, so the modulus, and any slope per GPa, is rough.", "The remaining notes are on the crystal's structure and ground state.", "The gap in r²SCAN+rVV10 is typically 20 to 30% too narrow, by our tests."], "caution": "Some of these results are doubtful; see the notes after them.", "values": {"gap_slope_with_pressure_meV_per_GPa": 13.5, "gap_slope_with_log_volume_eV": -0.18, "least_direct_gap_slope_with_log_volume_eV": null, "hydrostatic_bulk_modulus_GPa": 13.6}, "structure": {"cell": {"a": 7.065, "b": 11.779, "c": 11.086, "beta": 119.25}, "sites": [["Zn", "4e", 0.1151, 0.1836, 0.2694], ["H", "4e", 0.1324, 0.5561, 0.8442], ["H", "4e", 0.1464, 0.1326, 0.9787], ["H", "4e", 0.2242, 0.6167, 0.572], ["H", "4e", 0.2382, 0.5066, 0.0173], ["H", "4e", 0.2761, 0.5537, 0.444], ["H", "4e", 0.3545, 0.0805, 0.1415], ["H", "4e", 0.4047, 0.6925, 0.0191], ["H", "4e", 0.4896, 0.6397, 0.902], ["C", "4e", 0.1765, 0.5498, 0.4941], ["C", "4e", 0.1912, 0.0655, 0.0562], ["C", "4e", 0.2783, 0.5279, 0.9363], ["C", "4e", 0.4523, 0.6169, 0.9838], ["O", "4e", 0.045, 0.0705, 0.1129], ["O", "4e", 0.3521, 0.0742, 0.3986], ["Br", "4e", 0.1818, 0.6817, 0.1955], ["Br", "4e", 0.2878, 0.1545, 0.7544]], "relaxed_in": "r²SCAN+rVV10", "starting_structure": "a measured one from the Crystallography Open Database"}, "ground_state": {"method": "r²SCAN+rVV10", "program": "dft", "energy_above_hull_meV_per_atom": 164, "band_gap_eV": 5.0, "magnetic_order": "none"}, "notes_on_the_results": {"notes": ["With 2% less and more volume (steps of 0.02 in ln V), and the shape and atoms relaxed, the pressure changes by +0.29 and −0.25 GPa, which is a bulk modulus of 13.6 GPa. Each 1% of volume changes a by 0.45%, b by 0.44% and c by 0.21%, and the angles too.", "The r²SCAN+rVV10 gap changes by +1 meV when squeezed and by −6 meV when stretched, so dE/d ln V is −0.18 eV and dE/dP is 13.5 meV per GPa. The two sides differ, so that slope is rough.", "The least direct gap changes by 0 meV when squeezed and by −10 meV when stretched. Those make no single slope. The squeezed side alone gives a dE/d ln V of 0.02 eV and the stretched side −0.48, and neither counts as a result.", "A slope of under 1 eV in the volume is within the method's error, so even its sign is unsure."]}, "run_times": {"this_property": ["r²SCAN+rVV10 relaxation in a fixed cell, 9 runs (68 atoms, 48 k-points): from 27 s (2 steps) to 81 s (6 steps) on 16 vCPUs (AMD EPYC), summing to 7.0 min.", "r²SCAN+rVV10 single point with band energies, 3 runs (68 atoms, 12 k-points, bands at 24 k-points): 18 to 21 s each on 16 vCPUs (AMD EPYC), summing to 57 s.", "Together these used 2.1 vCPU-hours."]}}